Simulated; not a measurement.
{"formula": "CuGaP2Cl4", "space_group": "Ccce", "property": "spin–orbit splittings at the band edges", "method": {"name": "r²SCAN with spin–orbit coupling", "program": "dft", "known_error": "In our tests on 11 semiconductors with no atom heavier than tellurium, r²SCAN's split-off energies were typically 5% under the measured ones (in Carrier and Wei, arXiv:cond-mat/0403409), while its gaps are usually too narrow, and its spin splittings have had only one test against measurement (Sakano et al., arXiv:1205.3005)."}, "notes": ["The bands, and so the gap, were made self-consistent with spin–orbit coupling, with no atom moved.", "The crystal has an inversion, which with time reversal keeps every level twofold, so no band's spins are split.", "Coordinates of k are in the reciprocal axes of the conventional cell.", "The remaining notes are on the crystal's structure and ground state.", "r²SCAN binds monovalent Cu in halides too weakly against divalent Cu and the metal, by 0.3 to 0.5 eV for each Cu atom in our tests against measurement. So it makes the real CuCl, CuBr and CuI unstable, and halides with less Cu too stable.", "r²SCAN+rVV10 puts Cu's and Ag's filled d levels too high, so such a compound's gap is typically 1 to 2 eV too narrow, and can close."], "structure": {"origin_choice": 2, "cell": {"a": 10.989, "b": 11.326, "c": 12.477}, "sites": [["Cu", "8f", 0, 0.0205, 0.25], ["Ga", "8h", 0.25, 0, 0.0672], ["P", "16i", 0.0768, 0.1887, 0.3181], ["Cl", "16i", 0.1358, 0.1136, 0.9729], ["Cl", "16i", 0.1378, 0.1108, 0.677]], "relaxed_in": "r²SCAN+rVV10", "starting_structure": "a measured one from the Crystallography Open Database"}, "values": {"r²SCAN_gap_without_the_coupling_eV": 3.19, "r²SCAN_gap_with_the_coupling_eV": 3.17, "valence_top_at": "Γ", "conduction_bottom_at": "near k = (0.42, 0.08, 0)", "valence_spin_splitting_meV": 0, "valence_spin_splitting_coefficient_α_eV_Å": 0, "conduction_spin_splitting_meV": 0, "conduction_spin_splitting_coefficient_α_eV_Å": 0}, "ground_state": {"method": "r²SCAN+rVV10", "program": "dft", "energy_above_hull_meV_per_atom": 9, "magnetic_order": "none"}, "notes_on_the_results": {"notes": ["Without the coupling, neither edge is a threefold level that lies clear of the other bands, so no split-off energy is given."]}, "run_times": {"this_property": ["r²SCAN single point (32 atoms, 16 k-points): 22 s on 4 vCPUs (AMD EPYC).", "r²SCAN single point (32 atoms, 75 k-points): 18 s on 16 vCPUs (AMD EPYC).", "r²SCAN single point with band energies, 3 runs (32 atoms, 16 k-points): from 10 s (bands at 6 k-points) to 22 s (bands at 41 k-points) on 16 vCPUs (AMD EPYC), summing to 49 s.", "r²SCAN+SOC single point with band energies (32 atoms, 16 k-points, with a search for the band edges over many further k-points): 37 s on 16 vCPUs (AMD EPYC).", "Together these used 29 vCPU-minutes."]}}